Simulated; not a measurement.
{"formula": "Ta2Ru3Sn2", "space_group": "R3m", "property": "Mössbauer parameters", "of": {"nucleus": "119Sn"}, "method": {"name": "r²SCAN", "program": "dft", "known_error": "In our tests its isomer shifts missed 27 measured ones by 0.12 mm/s on average, and its splittings were typically a quarter off, and too large for tin(II)."}, "notes": ["The parameters are for atoms at rest. Velocities are for the γ ray of 23.87 keV. The splitting has the sign of eQVzz, for the excited level's tabulated quadrupole moment Q of −132 mb (Stone, IAEA, INDC(NDS)-0833, 2021). A site's number counts its element's sites in the structure's order.", "The isomer shift is against CaSnO₃ or SnO₂, from the density at the nucleus by a straight line that is fitted to the measured shifts of 27 sites. How well it ranks similar crystals hasn't been tested.", "Spin–orbit coupling is left out, which can move the gradients at and beside Ta and Sn. In our tests it moved some heavy elements' by next to nothing, and Bi's in Bi₂Se₃ by over half.", "The remaining notes are on the crystal's structure and ground state.", "In an intermetallic compound, boride, carbide or silicide of a transition metal, the gap in r²SCAN can be too wide as well as too narrow."], "structure": {"cell": {"a": 4.431, "c": 21.524}, "sites": [["Ta", "3a", 0, 0, 0], ["Ta", "3a", 0, 0, 0.4939], ["Ru", "3a", 0, 0, 0.1239], ["Ru", "3a", 0, 0, 0.6198], ["Ru", "3a", 0, 0, 0.8724], ["Sn", "3a", 0, 0, 0.254], ["Sn", "3a", 0, 0, 0.743]], "relaxed_in": "r²SCAN", "starting_structure": "a calculated one from the Open Quantum Materials Database"}, "values": {"sites": {"Sn1": {"isomer_shift_mm_per_s": 1.25, "quadrupole_splitting_mm_per_s": -0.85, "Vzz_1e21_V_per_m2": 10.2, "asymmetry": 0, "Vzz_axis": "along c (towards a neighbouring Ru)"}, "Sn2": {"isomer_shift_mm_per_s": 1.36, "quadrupole_splitting_mm_per_s": 0.49, "Vzz_1e21_V_per_m2": -5.86, "asymmetry": 0, "Vzz_axis": "along c (towards a neighbouring Ru)"}}, "mean_isomer_shift_mm_per_s": 1.3}, "ground_state": {"method": "r²SCAN", "program": "dft", "energy_above_hull_meV_per_atom": 0, "magnetic_order": "none"}, "notes_on_the_results": {"notes": ["By Löwdin's projections, Sn1's valence shell holds 1.24 s and 2.90 p electrons, of which the p orbital along the axis of Vzz holds 0.92 electrons, and the two across it 0.99 each on average; Sn2's valence shell holds 1.30 s and 2.95 p electrons, of which the p orbital along the axis of Vzz holds 1.01 electrons, and the two across it 0.97 each on average. These counts move charge from anions to cations, so they compare only between sites with like neighbours, and to about 0.03 electron. In our tests an imbalance of under 0.2 electron followed the gradient poorly. In a few test crystals an s electron was worth about +3.6 mm/s of shift, and a p electron −0.4."]}, "run_times": {"this_property": ["r²SCAN single point with electric field gradients (7 atoms, 338 k-points): 12 s on 4 vCPUs (AMD EPYC).", "r²SCAN single point (7 atoms, 338 k-points): 21 s on 4 vCPUs (AMD EPYC).", "Together these used 2.2 vCPU-minutes."]}}